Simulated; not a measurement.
{"series": "Exchange of hydroxide, oxide or water for H₃PO₄, to give Ge(IV) with 2 × phosphate, at a net charge of q", "what_changes": "the net charge q, by protons", "about": "These values are gathered from the members' own records, and the series may have further members that aren't given here. A pair of members is compared in the methods that have both. The methods disagree on it if two put it in opposite orders, each by more than any stated margin, and it's otherwise too close to tell if one is within that margin. Signs are counted likewise. A percentage is null where the mean size is within the margin. Agreement between methods doesn't show that they're right.", "quantities": [{"quantity": "log₁₀ K of exchange, with 12 outer waters", "methods_and_checks": ["Single points in def2-TZVPD and SMD water, with any CCSD(T) in a local approximation (DLPNO) and near its basis limit, on B3LYP-D4's structures and vibrations of the lowest forms that a learned potential proposed, at 25 °C. Any CCSD(T) has ωB97M-V's outer waters. All methods share their arrangements, which scatter by about 6 kJ/mol a solute, so small differences between members may be chance. We found too few measured constants of this sort to check it. As a rough guide, this is the check of our binding constants. Against 553 binding constants that were measured, or follow from measured constants, ωB97M-V's values with 12 outer waters were 2.5 powers of ten off on average (50% of their mean size), with a mean error of +1.8."], "members": [{"member": "q = 0", "note": "[Ge(H₂PO₄)(OH)₃(H₂O)] + H₃PO₄ ⇌ [Ge(H₂PO₄)₂(OH)₂(H₂O)] + H₂O. Its record lists a doubt.", "ωB97M-V": 1.8, "PBE0-D3(BJ)": 3.0, "r²SCAN-D4": 2.4, "CCSD(T)": 1.3}, {"member": "q = −1", "note": "[Ge(HPO₄)(OH)₃]⁻ + H₃PO₄ + H₂O ⇌ [Ge(H₂PO₄)₂(OH)₃(H₂O)]⁻.", "ωB97M-V": 5.5, "PBE0-D3(BJ)": 3.2, "r²SCAN-D4": 6.7}, {"member": "q = −2", "note": "[Ge(HPO₄)(OH)₄]²⁻ + H₃PO₄ ⇌ [Ge(HPO₄)(H₂PO₄)(OH)₃(H₂O)]²⁻.", "ωB97M-V": 6.3, "PBE0-D3(BJ)": 4.1, "r²SCAN-D4": 5.3}], "agreement": {"margin": 0.5, "all methods": {"on_each_member's_sign": {"agree": 3, "disagree": 0}, "on_each_pair's_order": {"agree": 1, "disagree": 1, "too_close_to_tell": 1}}, "PBE0-D3(BJ) against ωB97M-V": {"on_each_member's_sign": {"agree": 3, "disagree": 0}, "on_each_pair's_order": {"agree": 2, "disagree": 0, "too_close_to_tell": 1}, "mean_difference": -1.1, "mean_absolute_difference_as_percent_of_the_mean_size": 41.9, "mean_absolute_difference_in_changes_between_members_as_percent_of_their_mean_size": 77.8}, "r²SCAN-D4 against ωB97M-V": {"on_each_member's_sign": {"agree": 3, "disagree": 0}, "on_each_pair's_order": {"agree": 2, "disagree": 1}, "mean_difference": 0.267, "mean_absolute_difference_as_percent_of_the_mean_size": 20.6, "mean_absolute_difference_in_changes_between_members_as_percent_of_their_mean_size": 48.9}}}, {"quantity": "log₁₀ K of exchange, with no outer waters", "methods_and_checks": ["Single points in def2-TZVPD and SMD water, with any CCSD(T) in a local approximation (DLPNO) and near its basis limit, on B3LYP-D4's structures and vibrations of the lowest forms that a learned potential proposed, at 25 °C. Each species' form was chosen by ωB97M-V, allowing for outer waters, and so needn't be its lowest without them, or in another method. We found too few measured constants of this sort to check it. As a rough guide, this is the check of our binding constants. Against 553 binding constants that were measured, or follow from measured constants, ωB97M-V's values with no outer waters were 9.3 powers of ten off on average (185% of their mean size), with a mean error of +9.3."], "members": [{"member": "q = 0", "note": "[Ge(H₂PO₄)(OH)₃(H₂O)] + H₃PO₄ ⇌ [Ge(H₂PO₄)₂(OH)₂(H₂O)] + H₂O. Its record lists a doubt.", "ωB97M-V": 0.7, "PBE0-D3(BJ)": 1.4, "r²SCAN-D4": 1.2, "LC-ωPBE-D3(BJ)": 1.1, "CCSD(T)": 0.3}, {"member": "q = −1", "note": "[Ge(HPO₄)(OH)₃]⁻ + H₃PO₄ ⇌ [Ge(H₂PO₄)₂(OH)₃]⁻.", "ωB97M-V": 3.4, "PBE0-D3(BJ)": 2.9, "r²SCAN-D4": 4.3, "LC-ωPBE-D3(BJ)": 2.7, "CCSD(T)": 1.0}, {"member": "q = −2", "note": "[Ge(HPO₄)(OH)₄]²⁻ + H₃PO₄ ⇌ [Ge(HPO₄)(H₂PO₄)(OH)₃(H₂O)]²⁻.", "ωB97M-V": 6.8, "PBE0-D3(BJ)": 7.6, "r²SCAN-D4": 8.6, "LC-ωPBE-D3(BJ)": 7.1}], "agreement": {"margin": 0.5, "all methods": {"on_each_member's_sign": {"agree": 2, "disagree": 0, "too_close_to_tell": 1}, "on_each_pair's_order": {"agree": 3, "disagree": 0}}, "PBE0-D3(BJ) against ωB97M-V": {"on_each_member's_sign": {"agree": 3, "disagree": 0}, "on_each_pair's_order": {"agree": 3, "disagree": 0}, "mean_difference": 0.333, "mean_absolute_difference_as_percent_of_the_mean_size": 18.3, "mean_absolute_difference_in_changes_between_members_as_percent_of_their_mean_size": 21.3}, "r²SCAN-D4 against ωB97M-V": {"on_each_member's_sign": {"agree": 3, "disagree": 0}, "on_each_pair's_order": {"agree": 3, "disagree": 0}, "mean_difference": 1.07, "mean_absolute_difference_as_percent_of_the_mean_size": 29.4, "mean_absolute_difference_in_changes_between_members_as_percent_of_their_mean_size": 21.3}, "LC-ωPBE-D3(BJ) against ωB97M-V": {"on_each_member's_sign": {"agree": 3, "disagree": 0}, "on_each_pair's_order": {"agree": 3, "disagree": 0}, "mean_difference": 0.0, "mean_absolute_difference_as_percent_of_the_mean_size": 12.8, "mean_absolute_difference_in_changes_between_members_as_percent_of_their_mean_size": 18.0}, "CCSD(T) against ωB97M-V": {"on_each_member's_sign": {"agree": 1, "disagree": 0, "too_close_to_tell": 1}, "on_each_pair's_order": {"agree": 1, "disagree": 0}, "mean_difference": -1.4, "mean_absolute_difference_as_percent_of_the_mean_size": 68.3, "mean_absolute_difference_in_changes_between_members_as_percent_of_their_mean_size": 74.1}}}, {"quantity": "the product's shortest bond from the centre to that ligand, in Å", "methods_and_checks": ["B3LYP-D4 in C-PCM water, with no outer waters. Each species' form was chosen by ωB97M-V, allowing for outer waters, and so needn't be its lowest without them, or in another method."], "members": [{"member": "q = 0", "note": "In [Ge(H₂PO₄)₂(OH)₂(H₂O)].", "B3LYP-D4": 1.826}, {"member": "q = −1", "note": "In [Ge(H₂PO₄)₂(OH)₃]⁻.", "B3LYP-D4": 1.93}, {"member": "q = −2", "note": "In [Ge(HPO₄)(H₂PO₄)(OH)₃(H₂O)]²⁻.", "B3LYP-D4": 1.918}]}]}